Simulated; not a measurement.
{"formula": "EuO", "space_group": "Fm-3m", "property": "the elastic constants, and the bulk, shear and Young's moduli", "method": {"name": "small strains, starting from the crystal as relaxed in PBE", "program": "our DFT code", "run_in": "PBE", "as_run": ["Our DFT code strained the relaxed crystal, in PBE."], "in_general": "The cell is strained slightly along each independent direction, its atoms are relaxed, and the elastic constants are read from the stresses, in the ground state's own method and magnetic order. The moduli are Hill's means for a dense polycrystal at 0 K. They say how a perfect crystal gives at first, and nothing of when it yields or breaks. Our DFT code, VASP or ABINIT gives the forces and stresses, and our own scripts fit the constants to them. Outside our DFT code they also relax the atoms, and they correct VASP's stress for its cutoff.", "caveats": ["The ground state's runs didn't search the filling of the open d or f shell, so a state of lower energy, perhaps with a gap, may have been missed."]}, "notes": ["Our DFT code strained the relaxed crystal, in PBE."], "values": {"bulk_modulus_in_GPa": 96, "shear_modulus_in_GPa": 63, "Young's_modulus_in_GPa": 155}, "structure": {"cell": {"a": 5.062}, "sites": [["Eu", "4a", 0, 0, 0], ["O", "4b", 0.5, 0.5, 0.5]], "relaxed_in": "PBE", "starting_structure": "a measured one from the Crystallography Open Database"}, "notes_on_the_results": {"notes": ["Elastic constants in GPa (atoms relaxed under strains of about 2%): C₁₁ = 196, C₁₂ = 46.6, C₄₄ = 55.8.", "A polycrystal, by Hill's mean: bulk modulus 96.5 GPa, shear modulus 62.8 GPa, Young's modulus 155 GPa, Poisson's ratio 0.23."]}, "run_times": {"this_calculation": ["Our DFT code, PBE relaxation in a fixed cell for the elastic constants, 2 runs (2 atoms, 23×23×23 k-mesh, spin-polarised, 1 step): 22 to 47 s each on 16 vCPUs (Intel Xeon).", "Our DFT code, PBE relaxation in a fixed cell for the elastic constants (2 atoms, 23×23×23 k-mesh, spin-polarised, 1 step): 8 s on 4 vCPUs (Intel Xeon).", "Together these used 19 vCPU-minutes."]}}